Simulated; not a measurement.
{"series": "β-Hydride elimination from X in MgX2, in the gas", "what_changes": "the ligand X", "about": "These values are gathered from the members' own records, and the series may have further members that aren't given here. A pair of members is compared in the methods that have both. The methods disagree on it if two put it in opposite orders, each by more than any stated margin, and it's otherwise too close to tell if one is within that margin. Signs are counted likewise. A percentage is null where the mean size is within the margin. Agreement between methods doesn't show that they're right.", "quantities": [{"quantity": "the reaction's enthalpy at 298 K, in kJ/mol", "methods_and_checks": ["Single points, in Gaussian bases, on PBE0-D3(BJ) structures, with shared vibrational and spin–orbit terms. CCSD(T) is in a triple-zeta basis, with MP2's correction to quadruple zeta. A member may never have been made. The check that follows covers only the members that are marked as within it. On 16 measured enthalpies of reductive elimination (of H2, CH4, SiH4 or a halogen, mostly from groups 13 and 14), ωB97M-V is off by a mean of 11 kJ/mol (3.7%), and passes the marks that were set beforehand."], "members": [{"member": "MgEt2 (X = Et)", "ωB97M-V": 93.5, "PBE0-D3(BJ)": 108.6, "r²SCAN-D4": 99.9, "ωB97M(2)": 96.0, "CCSD(T)": 93.0}, {"member": "Mg(nPr)2 (X = nPr, propyl)", "ωB97M-V": 87.3, "PBE0-D3(BJ)": 100.0, "r²SCAN-D4": 91.1, "ωB97M(2)": 89.7, "CCSD(T)": 88.5}, {"member": "Mg(iPr)2 (X = iPr, isopropyl)", "ωB97M-V": 70.0, "PBE0-D3(BJ)": 83.8, "r²SCAN-D4": 74.1, "ωB97M(2)": 73.5, "CCSD(T)": 72.6}, {"member": "Mg(iBu)2 (X = iBu, isobutyl)", "ωB97M-V": 85.5, "PBE0-D3(BJ)": 95.7, "r²SCAN-D4": 86.6, "ωB97M(2)": 88.0, "CCSD(T)": 87.4}, {"member": "Mg(tBu)2 (X = tBu, tert-butyl)", "ωB97M-V": 57.4, "PBE0-D3(BJ)": 70.2, "r²SCAN-D4": 60.2, "ωB97M(2)": 62.0, "CCSD(T)": 62.3}, {"member": "Mg(vinyl)2 (X = vinyl, vinyl)", "ωB97M-V": 159.5, "PBE0-D3(BJ)": 179.4, "r²SCAN-D4": 170.8, "ωB97M(2)": 156.6, "CCSD(T)": 157.4}, {"member": "Mg(NHMe)2 (X = NHMe, methylamido)", "ωB97M-V": 144.4, "PBE0-D3(BJ)": 157.2, "r²SCAN-D4": 154.0, "ωB97M(2)": 146.2, "CCSD(T)": 147.4}, {"member": "Mg(NMe2)2 (X = NMe2, dimethylamido)", "ωB97M-V": 127.6, "PBE0-D3(BJ)": 139.9, "r²SCAN-D4": 135.4, "ωB97M(2)": 129.9, "CCSD(T)": 132.4}, {"member": "Mg(NEtMe)2 (X = NEtMe, ethylmethylamido)", "ωB97M-V": 119.0, "PBE0-D3(BJ)": 130.3, "r²SCAN-D4": 126.0, "ωB97M(2)": 120.9, "CCSD(T)": 125.5}, {"member": "Mg(NEt2)2 (X = NEt2, diethylamido)", "ωB97M-V": 127.2, "PBE0-D3(BJ)": 138.6, "r²SCAN-D4": 133.3, "ωB97M(2)": 128.3, "CCSD(T)": 132.8}, {"member": "Mg(NiPr2)2 (X = NiPr2, diisopropylamido)", "ωB97M-V": 128.4, "PBE0-D3(BJ)": 137.3, "r²SCAN-D4": 131.6, "ωB97M(2)": 129.9, "CCSD(T)": 135.0}, {"member": "Mg(OMe)2 (X = OMe, methoxo)", "ωB97M-V": 186.4, "PBE0-D3(BJ)": 196.5, "r²SCAN-D4": 198.7, "ωB97M(2)": 185.0, "CCSD(T)": 194.2}, {"member": "Mg(OEt)2 (X = OEt, ethoxo)", "ωB97M-V": 162.5, "PBE0-D3(BJ)": 170.1, "r²SCAN-D4": 170.9, "ωB97M(2)": 162.7, "CCSD(T)": 174.1}, {"member": "Mg(OiPr)2 (X = OiPr, isopropoxo)", "ωB97M-V": 149.2, "PBE0-D3(BJ)": 154.9, "r²SCAN-D4": 155.5, "ωB97M(2)": 150.7, "CCSD(T)": 163.3}], "agreement": {"margin": 4.0, "all methods": {"on_each_member's_sign": {"agree": 14, "disagree": 0}, "on_each_pair's_order": {"agree": 84, "disagree": 2, "too_close_to_tell": 5}}, "PBE0-D3(BJ) against ωB97M-V": {"on_each_member's_sign": {"agree": 14, "disagree": 0}, "on_each_pair's_order": {"agree": 85, "disagree": 0, "too_close_to_tell": 6}, "mean_difference": 11.8, "mean_absolute_difference_as_percent_of_the_mean_size": 9.7, "mean_absolute_difference_in_changes_between_members_as_percent_of_their_mean_size": 8.5}, "r²SCAN-D4 against ωB97M-V": {"on_each_member's_sign": {"agree": 14, "disagree": 0}, "on_each_pair's_order": {"agree": 85, "disagree": 0, "too_close_to_tell": 6}, "mean_difference": 6.44, "mean_absolute_difference_as_percent_of_the_mean_size": 5.3, "mean_absolute_difference_in_changes_between_members_as_percent_of_their_mean_size": 8.6}, "ωB97M(2) against ωB97M-V": {"on_each_member's_sign": {"agree": 14, "disagree": 0}, "on_each_pair's_order": {"agree": 86, "disagree": 0, "too_close_to_tell": 5}, "mean_difference": 1.54, "mean_absolute_difference_as_percent_of_the_mean_size": 1.8, "mean_absolute_difference_in_changes_between_members_as_percent_of_their_mean_size": 4.6}, "CCSD(T) against ωB97M-V": {"on_each_member's_sign": {"agree": 14, "disagree": 0}, "on_each_pair's_order": {"agree": 85, "disagree": 1, "too_close_to_tell": 5}, "mean_difference": 4.86, "mean_absolute_difference_as_percent_of_the_mean_size": 4.3, "mean_absolute_difference_in_changes_between_members_as_percent_of_their_mean_size": 11.4}}}, {"quantity": "the saddle point's enthalpy over the separate reactants at 298 K, in kJ/mol", "methods_and_checks": ["Single points, in Gaussian bases, on PBE0-D3(BJ) structures, with shared vibrational and spin–orbit terms. CCSD(T) is in a triple-zeta basis, with MP2's correction to quadruple zeta. A member may never have been made. The check that follows covers only the members that are marked as within it. A check on 9 measured activation energies (of β-hydride elimination from alkyls of B, Al and Ga, and of the decay of SiH4, Si2H6 and GeH4) missed its marks, as only 5 gave a saddle in PBE0. With ωB97M-V added for such saddles, 9 of the same cases give one, and ωB97M-V is off by a mean of 10 kJ/mol (6.3%), and most on Si2H6, whose saddle lies under its products. Its changes between like molecules are 83% off, and too few are clear for a verdict."], "members": [{"member": "MgEt2 (X = Et)", "ωB97M-V": 136.5, "PBE0-D3(BJ)": 130.0, "r²SCAN-D4": 114.6, "ωB97M(2)": 142.4, "CCSD(T)": 138.1}, {"member": "Mg(nPr)2 (X = nPr, propyl)", "ωB97M-V": 129.4, "PBE0-D3(BJ)": 122.7, "r²SCAN-D4": 107.5, "ωB97M(2)": 134.3, "CCSD(T)": 131.0}, {"member": "Mg(iPr)2 (X = iPr, isopropyl)", "ωB97M-V": 132.5, "PBE0-D3(BJ)": 124.1, "r²SCAN-D4": 109.2, "ωB97M(2)": 139.0, "CCSD(T)": 134.5}, {"member": "Mg(tBu)2 (X = tBu, tert-butyl)", "ωB97M-V": 136.8, "PBE0-D3(BJ)": 126.2, "r²SCAN-D4": 112.6, "ωB97M(2)": 143.9, "CCSD(T)": 139.3}, {"member": "Mg(vinyl)2 (X = vinyl, vinyl)", "ωB97M-V": 189.4, "PBE0-D3(BJ)": 190.2, "r²SCAN-D4": 174.4, "ωB97M(2)": 193.5, "CCSD(T)": 191.6}, {"member": "Mg(NHMe)2 (X = NHMe, methylamido)", "note": "In enthalpy the saddle lies below the separate products, so parting those takes more than this barrier.", "ωB97M-V": 132.1, "PBE0-D3(BJ)": 129.3, "r²SCAN-D4": 116.6, "ωB97M(2)": 135.8, "CCSD(T)": 134.7}, {"member": "Mg(NMe2)2 (X = NMe2, dimethylamido)", "note": "In enthalpy the saddle lies below the separate products, so parting those takes more than this barrier.", "ωB97M-V": 121.6, "PBE0-D3(BJ)": 117.6, "r²SCAN-D4": 103.9, "ωB97M(2)": 125.2, "CCSD(T)": 123.5}, {"member": "Mg(NEtMe)2 (X = NEtMe, ethylmethylamido)", "note": "In enthalpy the saddle lies below the separate products, so parting those takes more than this barrier.", "ωB97M-V": 118.9, "PBE0-D3(BJ)": 116.7, "r²SCAN-D4": 104.2, "ωB97M(2)": 121.8, "CCSD(T)": 121.1}, {"member": "Mg(NEt2)2 (X = NEt2, diethylamido)", "note": "In enthalpy the saddle lies below the separate products, so parting those takes more than this barrier.", "ωB97M-V": 125.3, "PBE0-D3(BJ)": 123.3, "r²SCAN-D4": 110.4, "ωB97M(2)": 128.7, "CCSD(T)": 127.8}, {"member": "Mg(NiPr2)2 (X = NiPr2, diisopropylamido)", "note": "In enthalpy the saddle lies below the separate products, so parting those takes more than this barrier.", "ωB97M-V": 118.0, "PBE0-D3(BJ)": 113.7, "r²SCAN-D4": 102.6, "ωB97M(2)": 121.5, "CCSD(T)": 120.9}, {"member": "Mg(OMe)2 (X = OMe, methoxo)", "note": "In enthalpy the saddle lies below the separate products, so parting those takes more than this barrier.", "ωB97M-V": 159.6, "PBE0-D3(BJ)": 165.3, "r²SCAN-D4": 161.0, "ωB97M(2)": 160.1, "CCSD(T)": 166.1}, {"member": "Mg(OEt)2 (X = OEt, ethoxo)", "note": "In enthalpy the saddle lies below the separate products, so parting those takes more than this barrier.", "ωB97M-V": 128.6, "PBE0-D3(BJ)": 129.4, "r²SCAN-D4": 121.8, "ωB97M(2)": 131.5, "CCSD(T)": 138.8}, {"member": "Mg(OiPr)2 (X = OiPr, isopropoxo)", "note": "In enthalpy the saddle lies below the separate products, so parting those takes more than this barrier.", "ωB97M-V": 114.4, "PBE0-D3(BJ)": 112.2, "r²SCAN-D4": 103.1, "ωB97M(2)": 118.4, "CCSD(T)": 125.4}], "agreement": {"margin": 4.0, "all methods": {"on_each_member's_sign": {"agree": 13, "disagree": 0}, "on_each_pair's_order": {"agree": 50, "disagree": 5, "too_close_to_tell": 23}}, "PBE0-D3(BJ) against ωB97M-V": {"on_each_member's_sign": {"agree": 13, "disagree": 0}, "on_each_pair's_order": {"agree": 55, "disagree": 0, "too_close_to_tell": 23}, "mean_difference": -3.26, "mean_absolute_difference_as_percent_of_the_mean_size": 3.3, "mean_absolute_difference_in_changes_between_members_as_percent_of_their_mean_size": 24.4}, "r²SCAN-D4 against ωB97M-V": {"on_each_member's_sign": {"agree": 13, "disagree": 0}, "on_each_pair's_order": {"agree": 52, "disagree": 2, "too_close_to_tell": 24}, "mean_difference": -15.5, "mean_absolute_difference_as_percent_of_the_mean_size": 11.7, "mean_absolute_difference_in_changes_between_members_as_percent_of_their_mean_size": 38.7}, "ωB97M(2) against ωB97M-V": {"on_each_member's_sign": {"agree": 13, "disagree": 0}, "on_each_pair's_order": {"agree": 63, "disagree": 0, "too_close_to_tell": 15}, "mean_difference": 4.08, "mean_absolute_difference_as_percent_of_the_mean_size": 3.0, "mean_absolute_difference_in_changes_between_members_as_percent_of_their_mean_size": 9.6}, "CCSD(T) against ωB97M-V": {"on_each_member's_sign": {"agree": 13, "disagree": 0}, "on_each_pair's_order": {"agree": 57, "disagree": 1, "too_close_to_tell": 20}, "mean_difference": 3.82, "mean_absolute_difference_as_percent_of_the_mean_size": 2.9, "mean_absolute_difference_in_changes_between_members_as_percent_of_their_mean_size": 15.3}}}]}